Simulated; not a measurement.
{"formula": "CsRbAuAs", "space_group": "P2_1/m", "property": "Bader charges", "method": {"name": "r²SCAN+rVV10, with Bader's analysis of the density", "program": "our DFT code", "known_error": "In our tests on over 100 crystals, our DFT code's and VASP's mean charges of an element differed by 0.01 e in the median, and by about 0.3 e at most, in perchlorates, where our DFT code's match a calculation with all the electrons."}, "notes": ["A Bader charge is not an oxidation state: in a salt it's usually smaller, and in an alloy it also counts how the atoms share the space.", "Our own script averages the atoms' charges, and gives any maximum of the density on a bond between two like atoms of a non-metal or metalloid to those atoms.", "The values leave out spin–orbit coupling."], "caution": "The crystal's structure or ground state is in some doubt; see the notes after the results.", "values": {"mean_charges_e": {"Cs": 0.71, "Rb": 0.74, "Au": -0.55, "As": -0.9}, "mean_basin_volumes_Å3": {"Cs": 37.1, "Rb": 29.0, "Au": 31.7, "As": 37.0}}, "structure": {"cell": {"a": 6.37, "b": 6.495, "c": 6.879, "beta": 108.59}, "sites": [["Cs", "2e", 0.4573, 0.25, 0.833], ["Rb", "2e", 0.8103, 0.25, 0.5076], ["Au", "2a", 0, 0, 0], ["As", "2e", 0.2205, 0.25, 0.2619]], "relaxed_in": "r²SCAN+rVV10", "starting_structure": "a calculated one from the Open Quantum Materials Database"}, "ground_state": {"method": "r²SCAN+rVV10", "program": "our DFT code", "energy_above_hull_meV_per_atom": 1, "magnetic_order": "none"}, "notes_on_the_results": {"notes": ["The remaining notes are on the crystal's structure and ground state.", "At its size, the gap in r²SCAN+rVV10 is typically 20 to 40% too narrow, by our tests, and can be under half the real one."]}, "run_times": {"this_property": ["Our DFT code, r²SCAN+rVV10 single point with Bader charges (8 atoms, 150 k-points): 43 s on 4 vCPUs (Intel Xeon)."]}}